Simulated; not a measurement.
{"formula": "SrCaAu4Zn2", "space_group": "R-3m", "property": "Mössbauer parameters", "of": {"nucleus": "197Au"}, "method": {"name": "r²SCAN", "program": "dft", "known_error": "Those of linear gold(I) were 11 to 38% too small, and those of square-planar gold(III) up to 1.9 mm/s off, most of all where the measured one is near zero."}, "notes": ["Spin–orbit coupling is left out, which can move the gradients at and beside Au. In our tests it moved some heavy elements' by next to nothing, and Bi's in Bi₂Se₃ by over half.", "The line was fitted to shifts from −1.47 to +2.45 mm/s, so one outside that range may be further off."], "structure": {"cell": {"a": 4.503, "c": 30.522}, "sites": [["Sr", "3a", 0, 0, 0], ["Ca", "3b", 0, 0, 0.5], ["Au", "6c", 0, 0, 0.1076], ["Au", "6c", 0, 0, 0.3991], ["Zn", "6c", 0, 0, 0.246]], "relaxed_in": "r²SCAN", "starting_structure": "a calculated one from the Alexandria database"}, "values": {"sites": {"Au1": {"isomer_shift_mm_per_s": null, "quadrupole_splitting_mm_per_s": 2.06, "Vzz_1e21_V_per_m2": 19.4, "asymmetry": 0, "Vzz_axis": "along c"}, "Au2": {"isomer_shift_mm_per_s": null, "quadrupole_splitting_mm_per_s": 2.21, "Vzz_1e21_V_per_m2": 20.9, "asymmetry": 0, "Vzz_axis": "along c"}}}, "ground_state": {"method": "r²SCAN", "program": "dft", "energy_above_hull_meV_per_atom": 46, "magnetic_order": "none"}, "notes_on_the_results": {"notes": ["The parameters are for atoms at rest. Velocities are for the γ ray of 77.3 keV. The splitting has the sign of eQVzz, for the ground level's tabulated quadrupole moment Q of +547 mb (Stone, IAEA, INDC(NDS)-0833, 2021). A site's number counts its element's sites in the structure's order.", "At Au1 the isomer shift comes out as +4.73 mm/s.", "At Au2 the isomer shift comes out as +4.82 mm/s.", "By Löwdin's projections in the DFT code, Au1's d orbitals hold 9.76 electrons, and dxy + dx²−y² − (dxz + dyz)/2 − dz² is −0.02, with z along the axis of Vzz; Au2's d orbitals hold 9.75 electrons, and dxy + dx²−y² − (dxz + dyz)/2 − dz² is −0.01, with z along the axis of Vzz. These counts move charge from anions to cations, so they compare only between sites with like neighbours, and to about 0.03 electron. A positive imbalance makes Vzz more positive, but uneven p orbitals, which aren't counted, often outweigh it.", "The isomer shift is against a source in Pt, from the density at the nucleus by a straight line that is fitted to the measured shifts of 12 sites. It misses those by nearly a fifth of their range, so the shift isn't given as a value."]}, "run_times": {"this_property": ["r²SCAN single point with electric field gradients (8 atoms, 2,700 k-points): 78 s on 4 vCPUs (Intel Xeon).", "r²SCAN single point with electric field gradients on a coarser k-mesh as a check (8 atoms, 1,323 k-points): 55 s on 4 vCPUs (Intel Xeon).", "r²SCAN single point (8 atoms, 578 k-points): 25 s on 4 vCPUs (AMD EPYC).", "Together these used 11 vCPU-minutes."]}}